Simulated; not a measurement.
{"formula": "Cs4KI5", "space_group": "I4/mmm", "property": "band gap", "method": {"name": "HSE06, without phonons or spin–orbit coupling, but for the values that name the coupling", "program": "dft"}, "notes": ["The change that spin–orbit coupling makes to the gap is from HSE06 made self-consistent with it."], "values": {"band_gap_eV": 4.89, "gap_type": "direct", "valence_top_at": "Γ", "conduction_bottom_at": "Γ", "least_direct_gap_eV": 4.89, "band_gap_with_spin_orbit_eV": 4.55, "least_direct_gap_with_spin_orbit_eV": 4.55}, "structure": {"cell": {"a": 5.36, "c": 37.693}, "sites": [["Cs", "4e", 0, 0, 0.1977], ["Cs", "4e", 0, 0, 0.4011], ["K", "2a", 0, 0, 0], ["I", "2b", 0, 0, 0.5], ["I", "4e", 0, 0, 0.0946], ["I", "4e", 0, 0, 0.2994]], "relaxed_in": "r²SCAN+rVV10", "starting_structure": "a calculated one from the Alexandria database"}, "ground_state": {"method": "r²SCAN+rVV10", "program": "dft", "energy_above_hull_meV_per_atom": 47, "band_gap_eV": 4.37, "band_gap_with_spin_orbit_eV": 4.07, "magnetic_order": "none"}, "notes_on_the_results": {"on_the_method": {"known_error": "In our tests on ten ionic halides to which it gave 4 to 6 eV, HSE06 was 1.1 to 2.6 eV narrower than the measured band gap."}}, "run_times": {"this_property": ["HSE06 single point with band energies (10 atoms, 25 k-points, bands at 4 k-points): 29 s on 16 vCPUs (Intel Xeon).", "HSE06 single point (10 atoms, 9 k-points): 12 s on 16 vCPUs (Intel Xeon).", "HSE06+SOC single point (10 atoms, 9 k-points): 70 s on 16 vCPUs (Intel Xeon).", "Together these used 30 vCPU-minutes."]}}